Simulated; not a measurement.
{"formula": "Nb2CBi2", "space_group": "R-3m", "property": "relaxed structure and formation energy", "method": {"name": "r²SCAN+rVV10", "program": "our DFT code", "known_error": "On layered crystals in our tests, it missed measured formation enthalpies by 0.08 eV per atom and volumes by 1.9% on average. Its competing phases and elements may have used any of our builds. Put on one zero, their energies agreed within 0.13 meV per atom in nine of ten, but about one magnetic run in fifty ended in another state."}, "notes": ["A learned potential took the relaxation's first steps, and DFT finished it. No distortion of lower symmetry was looked for, except any that an order of spins or orbitals brings, so the crystal may be unstable against one.", "The values with spin–orbit coupling rest on a further run, with no atom moved. All the others leave it out. In our tests on six compounds, our DFT code and VASP differed by 0.01 eV per atom on average in the coupling's effect on the formation energy.", "The hull is built from a list of measured and predicted phases of these elements, in the same method. Most of those were relaxed by a learned potential and then loosely by DFT, which in a few left the potential's cell as it was.", "In our tests the cohesive energies of 22 transition metals missed by 0.4 eV per atom on average, and a compound carries its elements' errors in proportion.", "Without spin–orbit coupling, which lowers free atoms of Tl, Pb, Bi and Po, the cohesive energy is too high.", "The states at the Fermi level are averaged over about 0.1 eV.", "Our list of phases has no other structure of this formula, so none was compared."], "values": {"formation_energy_eV_per_atom": -0.336, "energy_above_hull_meV_per_atom": 28, "cohesive_energy_eV_per_atom": 5.61, "band_gap_eV": 0.0, "states_at_fermi_level_per_eV_per_atom": 0.47, "unenhanced_sommerfeld_coefficient_mJ_per_K2_per_mol_of_atoms": 1.11, "density_g_per_cm3": 9.83, "volume_Å3_per_atom": 20.8, "magnetic_order": "none", "formation_energy_with_spin_orbit_eV_per_atom": -0.319, "band_gap_with_spin_orbit_eV": 0.0, "states_at_fermi_level_with_spin_orbit_per_eV_per_atom": 0.46, "dimensions_of_bonding": 2, "is_polar": false, "nearest_neighbours_Å": {"Nb–C": 2.21, "Nb–Bi": 3.08}, "neighbours": {"Nb": "3 C at 2.21 Å, 9 Nb (3 at 2.92 and 6 at 3.33 Å) and 3 Bi at 3.08 Å", "C": "6 Nb at 2.21 Å [CNb₆ octahedron, angles 82 to 98°]", "Bi": "3 Nb at 3.08 Å and 6 Bi at 3.33 Å"}, "lowest_mixture_of_other_formulas": [{"formula": "Nb2C", "space_group": "Pnma", "share_of_atoms": 0.6, "formation_energy_eV_per_atom": -0.605, "structure_is_from": "the Materials Project"}, {"formula": "Bi", "share_of_atoms": 0.4}], "energy_above_that_mixture_meV_per_atom": 28}, "structure": {"cell": {"a": 3.327, "c": 32.557}, "sites": [["Nb", "6c", 0, 0, 0.367], ["C", "3a", 0, 0, 0], ["Bi", "6c", 0, 0, 0.2255]], "relaxed_in": "r²SCAN+rVV10", "before_relaxation": {"source": "a calculated one, made by putting other elements into a structure from the Materials Project or the Crystallography Open Database and relaxing it with the learned potential PET-OMat", "space_group": "R-3m", "cell": {"a": 3.331, "c": 33.534}, "sites": [["Nb", "6c", 0, 0, 0.3671], ["C", "3a", 0, 0, 0], ["Bi", "6c", 0, 0, 0.2273]]}}, "notes_on_the_results": {"notes": ["Through its 3 C, Nb shares edges with 3 Nb, and corners with 9 Nb (Nb–C–Nb 98 to 180°). That count leaves out Bi.", "The strongest bonds, judged by their lengths, form layers, and the shortest contact between those is Bi–Bi at 4.29 Å.", "The formation energy is relative to bcc Nb, graphite and rhombohedral Bi.", "No lower state came from starting with parallel or opposed spins."]}, "run_times": {"relaxation_and_ground_state": ["Our DFT code, r²SCAN+rVV10 single point, 8 runs: from 6 s (5 atoms, 432 k-points, light settings) to 15 s (5 atoms, 432 k-points, spin-polarised, light settings) on 4 vCPUs (AMD EPYC), summing to 71 s.", "Our DFT code, r²SCAN+rVV10 single point, 2 runs (10 atoms, 196 k-points, spin-polarised, light settings): 6 to 7 s each on 16 vCPUs (AMD EPYC).", "Our DFT code, r²SCAN+rVV10 relaxation (5 atoms, 432 k-points, 6 steps): 11 s on 4 vCPUs (AMD EPYC).", "Our DFT code, r²SCAN+rVV10 relaxation (5 atoms, 1,024 k-points, 5 steps): 11 s on 16 vCPUs (AMD EPYC).", "Our DFT code, r²SCAN+rVV10 single point with band energies (5 atoms, 432 k-points, bands at 208 k-points): 11 s on 4 vCPUs (AMD EPYC).", "Our DFT code, r²SCAN+rVV10 single point with density of states (5 atoms, 196 k-points, 1,568-point k-mesh for the density of states): 13 s on 4 vCPUs (AMD EPYC).", "Our DFT code, r²SCAN+rVV10+SOC single point with density of states (5 atoms, 196 k-points, 1,568-point k-mesh for the density of states): 11 s on 16 vCPUs (AMD EPYC).", "Together these used 16 vCPU-minutes."]}}